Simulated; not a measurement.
{"material": "amorphous SiO₂/largely crystalline HfO₂ with an oxide layer of 75% Mg and 25% Li", "family": "dipole layers between amorphous silica and largely crystalline hafnia", "design": {"dopant": "Mg", "codopant": "Li", "share": 25}, "added_cations_1e14_per_cm2": {"Li": 1.81, "Mg": 5.44}, "method": "Learned potentials made this structure. NEP89 quenched the two films, and PET-MAD relaxed them, and then, with every mass set to 25 u, melted the middle of the stack at 5000 K, held it at 3200 K for 4.5 ps, cooled it to 1400 K in 9 ps and then to 100 K, and relaxed it. r²SCAN at 500 eV (PAW, Γ point, dipole correction) then relaxed it for up to 12 steps, towards 0.12 eV/Å. Atoms tagged 0 stayed where the potentials put them, and those tagged 2 moved as one body. The undoped stacks' and crystalline oxides' values were calculated beforehand in the DFT code, with the same PAW files. A threshold shift is the vacuum step of a blank, which is the same stack with a layer of HfO₂, less this stack's.", "check_against_measurements": "This method missed its check: for six elements, differences between mean shifts were 0.32 V off, where 0.25 was allowed and predicting no change gives 0.44. That supports a large change's direction, and not its size. The other quantities are unchecked. No measured shift was compared for Li.", "limits": "There is no silicon channel, gate metal or fixed charge, and the layer was put at the interface by hand. The potentials have no explicit long-range electrostatics. PET-MAD's energies favour large dipoles more than r²SCAN's do, so it probably exaggerates differences between layers. The slab's free faces can set its gap. The melt's height is fixed by an assumed volume for each oxide, which the added thickness mostly repeats.", "note": "This is one small glass. Its step scatters from glass to glass by 0.6 to 1.2 V, depending on the layer, so only the mean of many is a prediction. A state's shares are as the DFT code divides it among the atoms, and another division would give other shares.", "zero_of_the_shifts": "The blank only adds HfO₂ to HfO₂, which should shift nothing, yet its vacuum step lies 0.26 ± 0.05 V from that of the stack with no layer, for an unknown cause. So the zero of these shifts is unsure by about that much, and those from the blank were mostly more negative than the measured ones.", "threshold_shift_of_all_cells_V": {"mean": -0.521, "standard_error": 0.086, "cells": 126, "mean_from_the_stack_with_no_layer": -0.262}, "r2SCAN": {"vacuum_step_hafnia_less_silica_eV": -0.145, "slab_gap_eV": 4.062, "highest_filled_state_shares": {"O": 0.95, "Si": 0.0, "Hf": 0.04, "Mg": 0.0, "Li": 0.0}, "lowest_empty_state_shares": {"O": 0.7, "Si": 0.2, "Hf": 0.03, "Mg": 0.05, "Li": 0.02}, "threshold_shift_V": -1.317, "largest_force_left_eV_per_angstrom": 0.092, "dopants": {"Li": {"effective_coordination_number": 3.05, "oxygen_bond_angstrom": 1.919, "share_of_its_oxygens_on_Si": 0.57, "share_of_its_oxygens_on_Hf": 0.57}, "Mg": {"effective_coordination_number": 4.03, "oxygen_bond_angstrom": 1.997, "share_of_its_oxygens_on_Si": 0.45, "share_of_its_oxygens_on_Hf": 0.64}}, "Si_O_Si_bridges": 42, "oxygens_on_one_Si": 12, "O_O_bonds": 0}, "structure_from_the_learned_potentials": {"cell_angstrom": [10.5, 10.5, 28.0], "elements": "O Si O O O O O O O O O O O Si Si Si O O Si Si O O O O Si Si O Si Si O Si O Si O O O O Si O Si Si O O O Si O O O O O Si O O O O O O O Si O Si O Si O O Si Si Si Si O O O Hf O O Hf Hf O O O O O O O O O O O O Hf O O O Hf O Hf O O O O O O Hf O Hf O O Hf Hf Hf O O Hf O O O Hf Hf O O O O Hf O Hf Hf O Hf O Hf O Hf O O Hf Hf O O O Hf O O O Hf O Mg O Mg Li O Li Mg Mg Mg O O O O Mg", "tags": "011001110001000011001101111100011001001110000010100101100001111000110011111211222221112122211112112122211122112122221122112121221122211222111212111111111111111", "positions_angstrom": [[9.02, 7.674, 6.186], [4.591, 7.335, 14.478], [3.416, 7.498, 10.829], [6.569, 7.898, 8.796], [5.704, 0.952, 7.838], [1.622, 9.504, 13.989], [4.679, 6.58, 13.013], [2.382, 1.692, 9.96], [7.184, 9.766, 6.248], [5.627, 4.313, 5.62], [6.888, 3.154, 7.505], [9.336, 3.229, 12.709], [9.786, 10.264, 6.146], [10.114, 6.482, 6.524], [3.222, 9.884, 6.466], [6.782, 3.162, 5.876], [8.001, 8.19, 15.662], [9.7, 10.24, 14.568], [4.653, 4.762, 6.886], [9.652, 3.538, 6.16], [5.639, 6.149, 10.52], [10.011, 7.941, 13.208], [3.261, 10.345, 8.018], [5.663, 2.696, 9.912], [4.857, 7.176, 11.511], [2.125, 7.845, 9.918], [2.009, 9.51, 9.999], [9.962, 7.298, 11.667], [9.175, 4.836, 8.782], [6.327, 1.685, 5.386], [5.993, 0.391, 6.314], [5.618, 6.801, 15.621], [0.177, 9.0, 14.406], [0.166, 2.249, 6.019], [3.303, 5.57, 6.461], [9.862, 5.726, 12.053], [5.41, 5.811, 7.852], [2.508, 6.942, 6.878], [5.062, 0.566, 11.327], [5.125, 2.199, 11.357], [7.857, 8.709, 9.53], [2.224, 7.022, 8.471], [3.272, 8.268, 6.386], [9.987, 6.098, 8.116], [8.67, 9.215, 6.676], [1.891, 0.118, 5.845], [8.743, 7.866, 10.684], [4.352, 3.371, 7.722], [5.708, 8.535, 11.677], [10.084, 5.055, 5.714], [0.534, 0.724, 6.548], [9.618, 4.106, 10.13], [1.067, 7.062, 6.167], [1.655, 1.224, 12.457], [5.954, 2.691, 12.637], [8.748, 9.251, 8.298], [8.274, 3.358, 5.305], [9.363, 3.619, 7.744], [5.638, 2.512, 8.311], [3.655, 2.823, 11.822], [6.317, 10.026, 11.584], [0.823, 7.439, 10.794], [10.13, 4.169, 11.648], [4.597, 10.316, 5.746], [0.81, 0.624, 8.178], [6.348, 6.304, 9.051], [2.106, 2.344, 11.45], [0.32, 7.508, 17.414], [2.168, 0.381, 9.068], [7.698, 5.417, 9.046], [7.244, 10.016, 10.243], [1.195, 3.686, 11.536], [8.863, 4.673, 18.513], [4.7, 8.935, 14.263], [6.317, 0.457, 15.485], [1.994, 0.799, 22.263], [3.77, 7.456, 17.397], [9.608, 6.472, 17.662], [3.743, 7.198, 22.694], [3.743, 10.005, 22.635], [7.242, 10.007, 22.643], [7.245, 1.948, 22.693], [3.744, 4.756, 22.64], [0.038, 0.575, 18.194], [4.836, 1.069, 17.466], [1.806, 3.854, 17.151], [8.984, 4.802, 20.687], [5.681, 3.478, 16.683], [8.992, 7.524, 20.879], [8.993, 0.802, 22.265], [5.492, 10.05, 20.681], [5.37, 8.941, 17.05], [1.768, 6.8, 17.464], [4.377, 10.32, 15.671], [0.305, 8.652, 18.603], [1.994, 6.05, 22.267], [7.336, 8.768, 18.877], [7.244, 0.02, 12.791], [8.982, 10.051, 20.681], [0.321, 5.241, 15.014], [7.241, 4.758, 22.648], [5.492, 4.802, 20.686], [5.495, 0.801, 22.267], [7.96, 2.251, 14.869], [5.487, 4.843, 18.518], [5.322, 6.863, 18.511], [3.743, 1.946, 22.693], [0.244, 3.387, 21.167], [2.159, 5.304, 15.81], [1.925, 10.157, 18.445], [1.991, 4.798, 20.685], [8.138, 5.146, 14.806], [3.745, 8.636, 21.164], [1.994, 2.272, 20.875], [5.494, 7.523, 20.882], [1.991, 10.047, 20.68], [5.724, 10.19, 18.618], [0.427, 2.39, 17.447], [0.241, 10.006, 22.633], [0.244, 7.198, 22.693], [10.467, 3.549, 19.055], [7.41, 0.755, 18.182], [0.244, 8.635, 21.163], [0.404, 2.288, 15.424], [7.244, 3.392, 21.17], [7.009, 1.991, 16.625], [7.245, 7.2, 22.695], [3.744, 3.387, 21.167], [4.072, 3.401, 18.982], [9.413, 3.684, 14.841], [0.245, 1.947, 22.692], [8.992, 6.052, 22.27], [5.496, 2.274, 20.881], [7.23, 5.583, 17.516], [6.952, 7.534, 17.172], [5.494, 6.051, 22.271], [8.994, 2.275, 20.879], [0.242, 4.756, 22.638], [8.958, 3.276, 16.973], [3.63, 2.931, 17.076], [7.199, 3.646, 19.09], [1.993, 7.521, 20.877], [3.419, 4.033, 15.033], [7.243, 8.641, 21.167], [2.768, 9.429, 16.764], [1.397, 0.987, 14.379], [3.428, 1.403, 14.96], [8.95, 10.111, 18.72], [2.201, 9.912, 12.266], [3.865, 5.35, 17.267], [6.497, 5.062, 15.622], [7.766, 9.877, 14.624], [9.254, 6.68, 15.007], [4.235, 2.84, 13.832], [3.169, 7.042, 15.235], [2.317, 1.485, 17.805], [0.163, 8.029, 15.804], [3.669, 8.974, 19.052], [7.723, 1.95, 13.006]]}, "structure_after_r2SCAN": {"cell_angstrom": [10.5, 10.5, 28.0], "elements": "O Si O O O O O O O O O O O Si Si Si O O Si Si O O O O Si Si O Si Si O Si O Si O O O O Si O Si Si O O O Si O O O O O Si O O O O O O O Si O Si O Si O O Si Si Si Si O O O Hf O O Hf Hf O O O O O O O O O O O O Hf O O O Hf O Hf O O O O O O Hf O Hf O O Hf Hf Hf O O Hf O O O Hf Hf O O O O Hf O Hf Hf O Hf O Hf O Hf O O Hf Hf O O O Hf O O O Hf O Mg O Mg Li O Li Mg Mg Mg O O O O Mg", "tags": "011001110001000011001101111100011001001110000010100101100001111000110011111211222221112122211112112122211122112122221122112121221122211222111212111111111111111", "positions_angstrom": [[9.02, 7.674, 6.186], [4.548, 7.393, 14.348], [3.407, 7.516, 10.791], [6.569, 7.898, 8.796], [5.704, 0.952, 7.838], [1.605, 9.567, 13.851], [4.669, 6.578, 12.928], [2.428, 1.736, 9.879], [7.184, 9.766, 6.248], [5.627, 4.313, 5.62], [6.888, 3.154, 7.505], [9.379, 3.24, 12.615], [9.786, 10.264, 6.146], [10.114, 6.482, 6.524], [3.222, 9.884, 6.466], [6.782, 3.162, 5.876], [7.969, 8.25, 15.491], [9.689, 10.316, 14.434], [4.653, 4.762, 6.886], [9.652, 3.538, 6.16], [5.617, 6.131, 10.491], [9.995, 7.996, 13.112], [3.261, 10.345, 8.018], [5.692, 2.706, 9.898], [4.851, 7.192, 11.45], [2.115, 7.86, 9.9], [2.007, 9.53, 10.002], [9.939, 7.326, 11.605], [9.175, 4.836, 8.782], [6.327, 1.685, 5.386], [5.993, 0.391, 6.314], [5.581, 6.859, 15.472], [0.163, 9.073, 14.288], [0.166, 2.249, 6.019], [3.303, 5.57, 6.461], [9.875, 5.753, 11.976], [5.41, 5.811, 7.852], [2.508, 6.942, 6.878], [5.031, 0.576, 11.285], [5.129, 2.205, 11.326], [7.832, 8.731, 9.514], [2.224, 7.022, 8.471], [3.272, 8.268, 6.386], [9.987, 6.098, 8.116], [8.67, 9.215, 6.676], [1.891, 0.118, 5.845], [8.7, 7.883, 10.656], [4.352, 3.371, 7.722], [5.723, 8.538, 11.572], [10.084, 5.055, 5.714], [0.534, 0.724, 6.548], [9.641, 4.085, 10.096], [1.067, 7.062, 6.167], [1.595, 1.269, 12.306], [5.984, 2.706, 12.576], [8.748, 9.251, 8.298], [8.274, 3.358, 5.305], [9.363, 3.619, 7.744], [5.638, 2.512, 8.311], [3.672, 2.849, 11.767], [6.296, 10.042, 11.513], [0.786, 7.468, 10.717], [10.176, 4.203, 11.595], [4.597, 10.316, 5.746], [0.81, 0.624, 8.178], [6.348, 6.304, 9.051], [2.128, 2.402, 11.363], [0.28, 7.572, 17.259], [2.168, 0.381, 9.068], [7.698, 5.417, 9.046], [7.214, 10.063, 10.165], [1.252, 3.769, 11.452], [8.817, 4.738, 18.324], [4.66, 8.985, 14.087], [6.271, 0.531, 15.316], [1.951, 0.863, 22.04], [3.729, 7.519, 17.233], [9.546, 6.552, 17.474], [3.7, 7.262, 22.472], [3.7, 10.069, 22.413], [7.199, 10.071, 22.421], [7.202, 2.013, 22.471], [3.7, 4.82, 22.418], [-0.005, 0.62, 17.962], [4.794, 1.133, 17.285], [1.767, 3.915, 16.964], [8.94, 4.866, 20.464], [5.613, 3.544, 16.429], [8.949, 7.588, 20.657], [8.949, 0.866, 22.043], [5.449, 10.114, 20.459], [5.333, 9.003, 16.848], [1.723, 6.858, 17.306], [4.341, 10.384, 15.491], [0.273, 8.711, 18.442], [1.95, 6.114, 22.045], [7.293, 8.833, 18.675], [7.251, 0.039, 12.688], [8.939, 10.115, 20.459], [0.268, 5.325, 14.856], [7.198, 4.822, 22.426], [5.449, 4.866, 20.464], [5.451, 0.865, 22.044], [7.953, 2.281, 14.729], [5.444, 4.914, 18.309], [5.303, 6.929, 18.315], [3.7, 2.01, 22.471], [0.201, 3.451, 20.945], [2.109, 5.376, 15.649], [1.884, 10.22, 18.248], [1.948, 4.862, 20.462], [8.092, 5.214, 14.603], [3.702, 8.7, 20.942], [1.951, 2.336, 20.653], [5.45, 7.587, 20.659], [1.948, 10.111, 20.458], [5.68, 10.245, 18.412], [0.39, 2.448, 17.265], [0.198, 10.07, 22.41], [0.201, 7.262, 22.471], [10.426, 3.62, 18.844], [7.376, 0.807, 17.972], [0.201, 8.699, 20.941], [0.384, 2.372, 15.244], [7.2, 3.456, 20.948], [6.964, 2.075, 16.464], [7.202, 7.264, 22.473], [3.701, 3.451, 20.944], [4.036, 3.463, 18.77], [9.375, 3.759, 14.714], [0.202, 2.011, 22.47], [8.949, 6.116, 22.048], [5.453, 2.338, 20.659], [7.189, 5.631, 17.308], [6.923, 7.588, 16.996], [5.451, 6.115, 22.049], [8.95, 2.339, 20.657], [0.199, 4.82, 22.416], [8.923, 3.351, 16.791], [3.577, 2.988, 16.892], [7.153, 3.687, 18.857], [1.95, 7.585, 20.655], [3.355, 4.135, 14.837], [7.2, 8.705, 20.945], [2.735, 9.503, 16.573], [1.379, 1.061, 14.238], [3.407, 1.492, 14.798], [8.906, 10.181, 18.509], [2.138, 9.968, 12.141], [3.816, 5.426, 17.087], [6.452, 5.133, 15.422], [7.76, 9.957, 14.528], [9.214, 6.743, 14.861], [4.312, 2.939, 13.771], [3.121, 7.123, 15.082], [2.27, 1.547, 17.624], [0.132, 8.111, 15.671], [3.64, 9.039, 18.842], [7.772, 1.957, 12.878]]}, "run_times": ["melt and quench of 2 cells with the learned potential PET-MAD, 64 runs (159 atoms): 2,486 to 4,878 s each on 4 vCPUs (AMD EPYC, Intel Xeon).", "r²SCAN relaxation, 127 runs (159 atoms): 87 to 1,360 s each on 16 vCPUs (AMD EPYC, Intel Xeon).", "HSE06 single point, 4 runs (159 atoms): 569 to 758 s each on 16 vCPUs (Intel Xeon)."]}